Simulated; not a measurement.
{"molecule": "C2F", "what": "The cross section and rate for the ionisation of fluoroethynyl radical by electrons, with its polarisability, in the gas", "formula": "C2F", "smiles": "[C]#CF", "about": "Each species is calculated as one molecule in vacuum, in its lowest form found. Molecules are chosen to fill series, and some have never been made.", "series": ["The ions of perfluorinated radicals, in the gas"], "method": {"structure": "The lowest form found of the neutral, a doublet, from starts that the learned potential OrbMol-v2 proposed. It was relaxed in ωB97X-D3(BJ), in PySCF.", "cross_section": "The binary-encounter-Bethe (BEB) model of Kim and Rudd (Phys. Rev. A 50, 3954), a formula with no fitted constant, on the binding and kinetic energies of Hartree–Fock orbitals from PySCF 2.15.1. Those are in def2-TZVP. The level with the largest share (100%) of the orbital that ωB97X-D3(BJ)'s ion lacks is moved to ωB97M-V's vertical ionisation energy, as is any that lies above that, and the others keep Hartree–Fock's energies, which are often too deep. The rates depend strongly on those levels, so they're rougher than the peak. It's the total over all the ions that a collision gives, but leaves out excitation followed by autoionisation. Orbitals of like energies are listed together.", "on_G₀W₀'s_levels": "The same sum, on ωB97X-D3(BJ)'s orbitals in that basis, with their binding energies from PySCF's G₀W₀ (density-fitted, by analytic continuation), and with no level moved. Each estimates a band of the photoelectron spectrum, without spin–orbit coupling, though beyond about 20 eV a real band often breaks up into satellites. Levels that DFT puts deeper than 40 eV only keep DFT's energies, and are marked so. A level's make-up is Löwdin's, in the free atoms' orbitals. Each spin has levels of its own, which only roughly stand for the ion's multiplets.", "dipole_and_polarisability": "ωB97M-V without its VV10 term, in PySCF, with all electrons in x2c-TZVPPall and diffuse functions. The polarisability is the electronic part alone, from the dipole in small static fields."}, "checks_against_measurements": ["On 13 measured peak cross sections of main-group molecules (etchants, CO2 and halides of Si, Ga, Ge and Sn), BEB on Hartree–Fock's levels is off by a mean of 1.54 Å² (20.6%), and it misses the limits that were set beforehand (20% in values, 50% in their differences, and 85% of those with the right sign). Its mean signed error is -9.8%, and its largest is 3.71 Å². Its differences between related molecules are 38% off, and 10 of the 11 that are clearly not zero have the right sign. On those 13, BEB on G₀W₀'s levels is off by 22.7%, and misses the limits too. On 7 more (alcohols, oxides of nitrogen and C2H2), which are too few to judge, the two are off by 12.5% and 20.6%, or 16.1% and 19.5% with a rough value for SiMe4.", "The rates, and the cross sections away from the peak, aren't checked.", "On 240 measured photoelectron bands up to 20 eV, of 50 small closed-shell molecules with no metal (matched in order), G₀W₀ is off by a mean of 0.24 eV (1.6%) and at most 1.0 eV, which passes the limit of 3% that was set beforehand. On 58 measured first bands of closed shells, many with heavy atoms, G₀W₀ is off by a mean of 0.15 eV (1.3%) and at most 0.5 eV, which passes the limit of 3% that was set beforehand. Radicals' aren't checked.", "On 16 measured polarisabilities (of hydrides, halides, three metallocenes and OsO4), ωB97M-V is off by a mean of 0.31 Å³ (3.6%), which passes the limit of 6% that was set beforehand, as do its trends. It had no case like this one, so this counts as unchecked."], "vertical_ionisation_energy_eV": {"ωB97M-V": 11.39, "PBE0-D3(BJ)": 11.36, "r²SCAN-D4": 11.2, "B2GP-PLYP-D3(BJ)": 11.53, "CCSD(T)": 11.53}, "Hartree–Fock_orbitals_[binding_eV,kinetic_eV,electrons]": [[11.5, 36.4, 1, "moved to the ionisation energy"], [12.0, 38.7, 1], [12.9, 40.6, 2], [13.7, 40.8, 1], [21.0, 81.1, 1], [21.9, 81.1, 2], [22.3, 79.7, 1], [24.4, 77.9, 2], [27.9, 55.1, 1], [30.0, 53.0, 1], [47.7, 101.5, 2], [308.8, 436.2, 4], [719.1, 1013.4, 2]], "BEB_cross_section_Å²": {"12 eV": 0.027, "15 eV": 0.445, "20 eV": 1.23, "30 eV": 2.44, "50 eV": 3.71, "70 eV": 4.12, "100 eV": 4.19, "200 eV": 3.56, "500 eV": 2.22, "1000 eV": 1.38}, "its_peak": {"eV": 90, "Å²": 4.21}, "BEB_rate_coefficient_for_Maxwellian_electrons_m³_per_s": {"kT = 2 eV": {"value": 5.6e-17, "with_the_methods'_highest_and_lowest_ionisation_energies": [5.4e-17, 5.8e-17]}, "kT = 3 eV": {"value": 5.7e-16, "with_the_methods'_highest_and_lowest_ionisation_energies": [5.5e-16, 5.8e-16]}, "kT = 5 eV": {"value": 4.3e-15, "with_the_methods'_highest_and_lowest_ionisation_energies": [4.2e-15, 4.3e-15]}, "kT = 10 eV": {"value": 2.5e-14, "with_the_methods'_highest_and_lowest_ionisation_energies": [2.4e-14, 2.5e-14]}}, "on_G₀W₀'s_levels": {"G₀W₀_levels_[binding_eV,kinetic_eV,electrons,make-up]": [[11.5, 41.4, 1, "83% C 2p"], [11.9, 41.9, 2, "67% C 2p, 22% C 2s"], [12.3, 43.3, 1, "54% C 2p, 39% C 2s"], [12.7, 43.4, 1, "76% C 2p"], [19.1, 79.4, 1, "86% F 2p"], [19.5, 79.0, 2, "84% F 2p"], [19.9, 78.1, 1, "82% F 2p"], [22.6, 80.7, 2, "66% F 2p"], [25.1, 56.6, 1, "59% C 2s, 25% C 2p"], [25.9, 54.9, 1, "61% C 2s, 27% C 2p"], [40.5, 101.8, 2, "76% F 2s", "DFT's"], [282.5, 435.5, 4, "99% C 1s", "DFT's"], [677.5, 1012.8, 2, "100% F 1s", "DFT's"]], "BEB_cross_section_Å²": {"12 eV": 0.0293, "15 eV": 0.549, "20 eV": 1.37, "30 eV": 2.76, "50 eV": 4.12, "70 eV": 4.56, "100 eV": 4.62, "200 eV": 3.91, "500 eV": 2.42, "1000 eV": 1.51}, "its_peak": {"eV": 88, "Å²": 4.64}, "BEB_rate_coefficient_for_Maxwellian_electrons_m³_per_s": {"kT = 2 eV": 6.8e-17, "kT = 3 eV": 6.7e-16, "kT = 5 eV": 4.9e-15, "kT = 10 eV": 2.8e-14}, "agreement": "Its first level, at 11.52 eV, is 1% above ωB97M-V's vertical ionisation energy. Its peak is 10% above that on Hartree–Fock's levels, and its rate at kT = 3 eV is 18% above theirs."}, "in_ωB97M-V": {"dipole_moment_D": 2.5, "mean_polarisability_Å³": 4.47}, "atoms_in_ωB97X-D3(BJ)_Å": "C 0.000 0.000 0.000; C 1.151 -0.561 0.013; F 2.351 -0.962 0.002", "run_times": ["ωB97X-D3(BJ) relaxations of a neutral species, with its vibrations, and its single points in four functionals and with spin–orbit coupling, and its ions at that structure, its Hartree–Fock orbitals and its dipole in small fields, in PySCF (3 atoms): 118 s on 4 vCPUs (AMD EPYC).", "ωB97X-D3(BJ) single points of a neutral and its cation, with the neutral's Hartree–Fock orbitals and G0W0 levels, in PySCF (3 atoms): 13 s on 4 vCPUs (AMD EPYC)."]}